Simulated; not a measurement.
{"formula": "La3Al4Si2", "space_group": "C2/m", "property": "Bader charges", "method": {"name": "r²SCAN, with Bader's analysis of the density", "program": "our DFT code", "known_error": "In our tests on over 100 crystals, our DFT code's and VASP's mean charges of an element differed by 0.01 e in the median, and by about 0.3 e at most, in perchlorates, where our DFT code's match a calculation with all the electrons."}, "notes": ["A Bader charge is not an oxidation state: in a salt it's usually smaller, and in an alloy it also counts how the atoms share the space.", "Our own script averages the atoms' charges, and gives any maximum of the density on a bond between two like atoms of a non-metal or metalloid to those atoms.", "Electrons between the atoms, as in an electride, count as an atom's unless the density has a maximum there."], "caution": "Some of these results are doubtful; see the notes after them.", "structure": {"cell": {"a": 11.644, "b": 4.304, "c": 8.703, "beta": 98.92}, "sites": [["La", "2a", 0, 0, 0], ["La", "4i", 0.3324, 0, 0.3359], ["Al", "4i", 0.0522, 0, 0.3826], ["Al", "4i", 0.2757, 0, 0.9386], ["Si", "4i", 0.3879, 0, 0.721]], "relaxed_in": "r²SCAN", "starting_structure": "a calculated one from the Alexandria database"}, "values": {"mean_charges_e": {"La": 1.35, "Al": null, "Si": -2.36}, "mean_basin_volumes_Å3": {"La": 24.4, "Al": 16.6, "Si": 33.0}, "electrons_outside_the_atoms_per_formula_unit": null}, "ground_state": {"method": "r²SCAN", "program": "our DFT code", "energy_above_hull_meV_per_atom": 10, "magnetic_order": "none"}, "notes_on_the_results": {"notes": ["The density has maxima away from the nuclei, whose 1.69 electrons per formula unit belong to no atom.", "Some are so faint that a small change of the density could remove them. Al has +0.59 e with them and about +0.17 without, so its charge is not settled.", "The basins leave out 5% of the cell, where the density is under 0.001 electrons per bohr³ or belongs to no atom."]}, "run_times": {"this_property": ["Our DFT code, r²SCAN single point with Bader charges (9 atoms, 450 k-points): 14 s on 16 vCPUs (AMD EPYC)."]}}